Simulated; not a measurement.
{"formula": "Al2O3", "space_group": "R-3c", "property": "point defect", "of": {"defect": "In on Al's site"}, "method": {"name": "DD-RSH-CAM supercell at one k-point, with the atoms relaxed from where r²SCAN left them after a search in PBEsol, and corrected for its size, with r²SCAN's changes of energy in a larger supercell of 190 atoms", "program": "VASP 6.6.1, with our DFT code for the band gap and the permittivities, and pydefect 0.10.1 for the correction", "known_error": "This sort of defect wasn't checked systematically, but donors' levels deeper than 0.1 eV were 0.4 eV from measured ones on average, and anion vacancies' 0.2 eV; those tests had no larger supercell and no relaxation in the hybrid. This method failed a later check on impurities of many sorts, though it would have passed without the cases in Ge. It missed 6 of 24 measured levels, and we allowed at most a fifth. With each missed one put at a band edge, it was off by 19% of the gap on average, and a guess of mid-gap by 28%. That leaves out 82 more, which it hadn't settled or hadn't been run for. Of the 17 in hosts other than Ge it missed 3, and was off by 14%, against that guess's 25%."}, "notes": ["Charges from +2 to −2 were calculated, in a supercell of 80 atoms whose images lie 9.5 Å apart. There, at one mean-value k-point, away from Γ, VASP relaxed 26 defect structures with PBEsol, and then, with r²SCAN, the best at each charge that the defect held. A relaxation stops, often at its first step in the second functional, once it is predicted to gain under 4 meV more in the first or 8 meV in the second, and that gain is counted. One that runs out of steps may have up to 50 meV left. The size correction (after Kumagai and Oba) uses a static permittivity of 9.3 to 11.3 by axis.", "An electron that might trap itself beside it wasn't sought. This In has no valence electron left to give once the defect's charge is 0, so at +2 the further holes are on the host's atoms. Only the nearest neighbours are listed, so longer bonds may be left out.", "In our tests on nine oxides of Zn, Cd or main-group metals, DD-RSH-CAM's gap was always wider than the measured one, by 0.7 eV on average. So this gap may be too wide, and levels may lie nearer one edge or both than is given.", "The remaining notes are on the crystal's structure and ground state.", "The gap in r²SCAN is typically 20 to 30% too narrow, by our tests."], "caution": "Some of these results are doubtful; see the notes after them.", "structure": {"cell": {"a": 4.759, "c": 12.995}, "sites": [["Al", "12c", 0, 0, 0.1481], ["O", "18e", 0.3064, 0, 0.25]], "relaxed_in": "r²SCAN", "starting_structure": "a measured one from the Crystallography Open Database"}, "values": {"host_band_gap_eV": 10.05, "stable_charges": null, "transition_levels": [{"charges": "+2/+1", "above_valence_band_eV": null, "below_conduction_band_eV": null}, {"charges": "+1/0", "above_valence_band_eV": null, "below_conduction_band_eV": null}, {"charges": "0/-2", "above_valence_band_eV": 8.9, "below_conduction_band_eV": 1.16}]}, "ground_state": {"method": "r²SCAN", "program": "our DFT code", "energy_above_hull_meV_per_atom": 0, "magnetic_order": "none"}, "notes_on_the_results": {"notes": ["VASP then relaxed the perfect cell and six of the defect's structures in DD-RSH-CAM, on the same lattice. The perfect cell's atoms hardly moved. The valence-band top is the perfect cell's highest level, moved by r²SCAN's step from its k-point to the true top. The gap of 10.05 eV is DD-RSH-CAM's by our DFT code on r²SCAN's structure, less the 0.01 eV by which relaxing narrowed it at the cell's k-point. DD-RSH-CAM's share of exact exchange falls from 100% at short range to 33% at long range, which is the inverse of the crystal's electronic permittivity, and is half way between at 0.3 Å.", "The study in r²SCAN has these doubts. A hole traps itself beside it by 0.93 eV, and in the perfect crystal by 0.81 eV, so the defect hardly binds it, and the energy and levels at a charge of +1 aren't counted. The hybrid started only from its structures, so a level beside a charge of +1 isn't settled here either.", "With r²SCAN, VASP also relaxed the states that are stable or nearly so in a larger supercell, of 190 atoms whose images lie 12.7 Å apart, and corrected them likewise. That changed their energies by −0.04 eV at +1, −0.05 eV at 0, −0.20 eV at −1 and −0.51 eV at −2. DD-RSH-CAM wasn't run in that cell, and its energies at those charges are given the same changes. A still larger cell might move a level by up to as much again, either way.", "As the Fermi level rises through the gap, the defect's charge seems to go from +2 to +1, then 0, then −2. (+2/+1) isn't settled, and came out 0.33 eV above the valence-band top and 9.72 eV below the conduction-band bottom. (+1/0) isn't settled, and came out 1.72 eV above the valence-band top and 8.33 eV below the conduction-band bottom. (0/−2) lies 8.90 eV above the valence-band top and 1.16 eV below the conduction-band bottom. It takes more than one electron at once, but there the charge −1 lies 0.04 eV higher, so near that a negative U isn't shown.", "Counting from the valence-band top, the study from r²SCAN's energies, in HSE06's gap of 8.1 eV, has (+1/0) at 0.93 eV; (0/−1) at 7.53 eV; (−1/−2) at 7.53 eV. That puts (+1/0) 7.17 eV, (0/−1) 0.56 eV and (−1/−2) 0.56 eV below HSE06's conduction-band bottom. That study's energy at a charge of +1 isn't plain r²SCAN's, whose self-interaction tends to spread a carrier. The trapped hole's energy is taken from its orbital, as calculated in the same structure without that carrier. Not all of that study's levels are settled.", "At a charge of 0, it has 6 O at 2.00 to 2.17 Å, where Al had 6 O at 1.86 to 1.97 Å. At a charge of +1, with one unpaired electron and 77% of the atoms' spin on one O, it has 6 O at 2.01 to 2.19 Å, where Al had 6 O at 1.86 to 1.97 Å. At a charge of −2, it has 6 O at 2.18 to 2.51 Å, where Al had 6 O at 1.86 to 1.97 Å, and lies 0.5 Å off the site. At a charge of +2, it has 6 O at 1.92 to 2.26 Å, where Al had 6 O at 1.86 to 1.97 Å, and lies 0.3 Å off the site, and one O atom has moved 0.9 Å off its site, and two O have formed a bond of 1.47 Å.", "The defect's own relaxation in DD-RSH-CAM gained 0.11 eV at +2, 0.80 eV at +1, 0.01 eV at 0, 0.01 eV at −1 and 0.02 eV at −2. With self-interaction taken out, the study in r²SCAN traps a hole 0.93 eV from the valence-band top, at a charge of +1. Methods can differ by half an eV or more on such a carrier, even on one structure.", "The following capture's numbers are only for information, and aren't settled, since its level isn't. At a charge of +1 the defect can capture an electron from the conduction-band bottom, which frees 8.33 eV. The atoms then move, by 2.1 amu^½ Å in mass-weighted distance, and give 1.86 eV to phonons, so the emission peaks at 6.48 eV. Of that relaxation, 0.43 eV is the correction for the cell's size, mostly for the ions' polarisation beyond it. The motion and its forces are only those within the cell. By the forces that set off that motion, the phonons' mean energy is 74 meV, and so the Huang–Rhys factor is 25. That makes the band 0.87 eV wide at half its height in the cold, and 0.92 eV at 300 K. The two states' parabolas cross 5.7 eV up, which is the classical barrier to capture without light. Any error in DD-RSH-CAM's gap passes into these energies.", "This defect has no settled list of stable charges in HSE06 or DD-RSH-CAM, so the functionals aren't compared on those, or on whether it has donor or acceptor levels. No level has a value in two of them. These results aren't independent: each hybrid starts from r²SCAN's structures and spins and tries no other charge, and r²SCAN takes HSE06's band edges.", "Across a series of dopants on Al's site in this crystal, r²SCAN, HSE06 and DD-RSH-CAM agree on the trend of the levels that all three give as values. Among 5 dopants, 13 pairs of those levels have the same charges and lie at least 5% of the gap apart in some functional, and all three put 13 of these pairs in the same order. That leaves out any level that one of them doesn't settle, on which they may agree less. On whether a dopant can turn positive, negative, both or neither anywhere in the gap, they agree for 6 of the 6 whose stable charges all three give."]}, "run_times": {"this_property": ["Our DFT code, r²SCAN DFPT permittivity and Born charges with their ground state (10 atoms, 100 k-points, further k-points of its own for the field's response): 6 s on 4 vCPUs (AMD EPYC 9R45).", "Our DFT code, RPA@r²SCAN dielectric matrix at one q-point with its ground state (10 atoms, 9 k-points, 763 empty bands, 150 eV screening cutoff): 12 s on 4 vCPUs (Intel Xeon).", "Our DFT code, DD-RSH-CAM single point (10 atoms, 4×4×4 k-mesh): 7 s on 16 vCPUs (AMD EPYC).", "Our DFT code, DD-RSH-CAM's screened stand-in single point with band energies (10 atoms, 4×4×4 k-mesh, bands at 1 k-point): 6 s on 16 vCPUs (AMD EPYC).", "Our DFT code, r²SCAN single point (10 atoms, 100 k-points): 6 s on 4 vCPUs (Intel Xeon).", "Our DFT code, HSE06 single point with band energies (10 atoms, 4×4×4 k-mesh, bands at 1 k-point): 9 s on 16 vCPUs (AMD EPYC).", "Our DFT code, r²SCAN single point with band energies (10 atoms, 6×6×6 k-mesh, bands at 4 k-points): 5 s on 4 vCPUs (Intel Xeon).", "Our DFT code, r²SCAN DFPT Γ-point phonons, permittivity and Born charges with their ground state (10 atoms, 100 k-points, further k-points of its own for the field's response): 9 s on 16 vCPUs (AMD EPYC).", "pydefect, finite-size charge corrections, 39 runs: 2 to 4 s each on 4 vCPUs (Intel Xeon), summing to 85 s.", "Its runs, timed or not, include those on the perfect crystal, and the semilocal search for the defect's structures."]}}